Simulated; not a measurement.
{"property": "segregation of a dopant, solute or vacancy to a planar fault", "host": "Ru", "host_structure": "fcc", "fault": "coherent twin boundary on (1 1 1)", "guest": "In on a site of Ru", "series": ["Guests on sites of Ru at the coherent twin boundary on (1 1 1) in fcc Ru"], "definition": "A segregation energy is that of the cell with the guest at a site, less that with it at the reference, 8.7 Å from the fault's middle. A negative one means that the fault binds the guest.", "method": "r²SCAN, with plane waves and PAW, in a fixed periodic cell of 192 sites, in which the faults lie 17 Å apart and the guest 9.3 Å from its images. The learned potential PET-MAD, which knows no charge, relaxed 15 starts, with the guest or its neighbours pushed off each site. r²SCAN relaxed every atom, from each ideal site, keeping each start's symmetry. The plane waves faded out smoothly about a cutoff of 450 eV, with Gaussian smearing of 0.2 eV, and energies are taken to zero width. It was relaxed on 4×4×1 k-points, and its energy is on 7×7×2. The DFT code's search for lower electronic states ran on each final structure, on the coarser mesh, and included magnetic ones. PBEsol and RPBE repeated the main sites as single points on r²SCAN's structures, at 360 and 360 eV. The structures were scaled by 0.996 for PBEsol and 1.012 for RPBE, which brings the pure host to that functional's own volume. There is no spin–orbit coupling, and no vibration or temperature. Neighbours are listed out to 3.27 Å, or to 1.22 times the nearest one's distance if that is more.", "known_errors": "No segregation energy has been checked directly. The changes that they imply in an intrinsic fault's energy missed their check against four measured alloys of Cu and Ag, with 5 to 10% of solute: all fell, as measured, but the median error was 75% (8 mJ/m²), and the three of Cu fell too far. Wider or longer cells, or denser k-meshes, moved the energies of ten substitutional solutes in nonmagnetic elemental metals by 0.005 eV (5%) on average, and at most by 0.02. Larger cells weren't tried in compounds. A search with three times the starts and no symmetry changed one of 13 cases drawn at random, none of them an interstitial, by over 0.01 eV. That was Ni in TiN, by 0.06, which can leave its site in several directions. A metal's expansion is an estimate, corrected by the finer mesh's stress and a guessed stiffness, and can differ by 0.05 Å from its relaxed structure's.", "doubts": ["Some of these results are doubtful; see the notes after them."], "segregation_energy_on_the_site_nearest_the_fault's_middle_eV": {"r2SCAN": 0.412, "PBEsol": 0.381, "RPBE": 0.394}, "agreement": "The methods agree on the sign. They span 0.031, or 8% of their mean size.", "lowest_site_near_the_fault": {"height_ang": -4.36, "segregation_energy_eV": {"r2SCAN": -0.073, "PBEsol": -0.074, "RPBE": -0.067}}, "sites": [{"height_ang": 0.0, "segregation_energy_eV": {"r2SCAN": 0.412, "PBEsol": 0.381, "RPBE": 0.394}, "r2SCAN": {"without_the_guest": {"stacking": "hexagonal", "neighbours_ang": "6 Ru at 2.638, 6 Ru at 2.677", "bader_charge_e": 0.01}, "neighbours_ang": "6 Ru at 2.721, 6 Ru at 2.768", "move_off_the_site_ang": 0.0, "bader_charge_e": 0.57, "segregation_on_the_coarser_mesh_eV": 0.458}}, {"height_ang": -2.14, "segregation_energy_eV": {"r2SCAN": 0.303, "PBEsol": 0.284, "RPBE": 0.283}, "r2SCAN": {"without_the_guest": {"stacking": "cubic", "neighbours_ang": "3 Ru at 2.638, 6 Ru at 2.677, 3 Ru at 2.709", "bader_charge_e": 0.0}, "neighbours_ang": "3 Ru at 2.750, 3 Ru at 2.761, 6 Ru at 2.768", "move_off_the_site_ang": 0.08, "bader_charge_e": 0.56, "segregation_on_the_coarser_mesh_eV": 0.331}}, {"height_ang": -4.36, "segregation_energy_eV": {"r2SCAN": -0.073, "PBEsol": -0.074, "RPBE": -0.067}, "r2SCAN": {"without_the_guest": {"stacking": "cubic", "neighbours_ang": "3 Ru at 2.661, 6 Ru at 2.677, 3 Ru at 2.709", "bader_charge_e": -0.01}, "neighbours_ang": "6 Ru at 2.766, 3 Ru at 2.782, 3 Ru at 2.793", "move_off_the_site_ang": 0.02, "bader_charge_e": 0.55, "segregation_on_the_coarser_mesh_eV": -0.063}}, {"height_ang": -6.53, "segregation_energy_eV": {"r2SCAN": 0.134}, "r2SCAN": {"without_the_guest": {"stacking": "cubic", "neighbours_ang": "3 Ru at 2.661, 6 Ru at 2.677, 3 Ru at 2.682", "bader_charge_e": 0.01}, "neighbours_ang": "6 Ru at 2.764, 6 Ru at 2.779", "move_off_the_site_ang": 0.0, "bader_charge_e": 0.56, "segregation_on_the_coarser_mesh_eV": 0.125}}, {"height_ang": -8.72, "role": "the reference", "stands_at_eV": 0.0, "r2SCAN": {"without_the_guest": {"stacking": "cubic", "neighbours_ang": "6 Ru at 2.677, 6 Ru at 2.682", "bader_charge_e": 0.0}, "neighbours_ang": "6 Ru at 2.767, 6 Ru at 2.783", "move_off_the_site_ang": 0.0, "bader_charge_e": 0.55}}], "change_in_the_fault's_energy_for_each_percent_of_those_sites_mJ_per_m2": {"about": "It's an estimate for dilute guests spread at random, with no segregation. One part sums the energies on the 5 atomic planes of Ru nearest the fault, and is uncertain by about 17.3, from the reference alone. The other is from the fault's own stress, as each per cent changes the lattice by +0.16%, taken as alike along all axes.", "r2SCAN": 16.4, "its_parts": {"from_the_sites": 22.6, "from_the_lattice": -6.2}}, "relaxation_volume_at_the_reference_from_the_cell's_pressure_r2SCAN_ang3": 6.5, "clean_fault_r2SCAN": {"energy_mJ_per_m2": -252, "expansion_along_the_normal_ang": -0.04, "volume_for_each_site_ang3": 13.53}, "perfect_crystal_r2SCAN": {"space_group": "Fm-3m (225)", "unstrained_cell_to_which_the_indices_refer": {"a_ang": 3.786, "b_ang": 3.786, "c_ang": 3.786, "alpha": 90.0, "beta": 90.0, "gamma": 90.0}, "bulk_modulus_at_fixed_shape_and_sites_GPa": 332}, "structures_r2SCAN": {"about": "The atoms are those nearest the guest, in Å from it, with z along the fault's normal.", "cell_ang": [[8.031, -4.636, 0.0], [0.0, 9.273, 0.0], [0.0, 0.0, 34.883]], "at_a_height_of_0.0_ang": ["In 0.000 0.000 0.000", "Ru 1.355 2.359 0.000", "Ru 2.721 -0.006 0.000", "Ru -1.365 -2.353 0.000", "Ru 1.365 -2.353 0.000", "Ru -2.721 -0.006 0.000", "Ru -1.355 2.359 0.000", "Ru -1.404 0.811 -2.243", "Ru -1.404 0.811 2.243", "Ru 0.000 -1.621 -2.243", "Ru 0.000 -1.621 2.243", "Ru 1.404 0.811 -2.243", "Ru 1.404 0.811 2.243", "Ru -2.669 -1.541 -2.136", "Ru -2.669 -1.541 2.136", "Ru 2.669 -1.541 -2.136", "Ru 2.669 -1.541 2.136", "Ru 0.000 3.082 -2.136", "Ru 0.000 3.082 2.136", "Ru 4.013 0.782 -2.148", "Ru 4.013 0.782 2.148", "Ru -2.684 3.084 -2.148", "Ru -2.684 3.084 2.148", "Ru -1.329 -3.866 -2.148", "Ru -1.329 -3.866 2.148", "Ru 1.329 -3.866 -2.148", "Ru 1.329 -3.866 2.148", "Ru 2.684 3.084 -2.148", "Ru 2.684 3.084 2.148", "Ru -4.013 0.782 -2.148"], "at_the_reference": ["In 0.000 0.000 0.000", "Ru 1.383 2.396 0.000", "Ru 2.767 0.000 0.000", "Ru -1.383 -2.396 0.000", "Ru 1.383 -2.396 0.000", "Ru -2.767 0.000 0.000", "Ru -1.383 2.396 0.000", "Ru 1.387 0.801 -2.276", "Ru -1.387 -0.801 2.276", "Ru 1.387 -0.801 2.276", "Ru 0.000 -1.602 -2.276", "Ru 0.000 1.602 2.276", "Ru -1.387 0.801 -2.276", "Ru 2.657 1.534 2.179", "Ru -2.657 -1.534 -2.179", "Ru 0.000 -3.068 2.179", "Ru 2.657 -1.534 -2.179", "Ru -2.657 1.534 2.179", "Ru 0.000 3.068 -2.179", "Ru 1.334 0.770 4.373", "Ru 4.015 2.318 0.000", "Ru -1.334 -0.770 -4.373", "Ru 0.000 -1.541 4.373", "Ru 1.334 -0.770 -4.373", "Ru 0.000 4.636 0.000", "Ru 4.015 -2.318 0.000", "Ru -1.334 0.770 4.373", "Ru 0.000 1.541 -4.373", "Ru -4.006 -0.780 2.202", "Ru 2.678 3.080 -2.202"]}, "notes_on_the_results": {"doubts": ["The two farthest sites differ by 0.134 eV, or 33% of the largest energy near the fault, so the reference is that uncertain."]}, "run_times": ["r²SCAN relaxation of the perfect crystal, in the DFT code (1 atoms): 14 s on 8 vCPUs (AMD EPYC).", "r²SCAN relaxation of a fault, with single points of it and of the perfect crystal, in the DFT code (16 atoms): 452 s on 16 vCPUs (AMD EPYC).", "a search of a guest's sites and forms on the learned potential PET-MAD (192 atoms): 107 s on 16 vCPUs (AMD EPYC).", "r²SCAN runs of the wide cell without a guest, in the DFT code, 2 runs (192 atoms): 207 to 582 s each on 16 vCPUs (AMD EPYC, Intel Xeon).", "r²SCAN relaxation and single point of a guest at one site, in the DFT code, 5 runs (192 atoms): 1,235 to 2,883 s each on 32 vCPUs (AMD EPYC, Intel Xeon).", "PBEsol search for the perfect crystal's volume, in the DFT code (1 atoms): 8 s on 8 vCPUs (AMD EPYC).", "PBEsol single points on r²SCAN's structures, in the DFT code, 4 runs (192 atoms): 994 to 2,518 s each on 16 vCPUs (Intel Xeon 6975P-C).", "RPBE search for the perfect crystal's volume, in the DFT code (1 atoms): 7 s on 8 vCPUs (AMD EPYC).", "RPBE single points on r²SCAN's structures, in the DFT code, 4 runs (192 atoms): 1,058 to 2,697 s each on 16 vCPUs (Intel Xeon 6975P-C)."]}